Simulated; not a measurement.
{"formula": "ZrCuAs2", "space_group": "P4/nmm", "property": "Bader charges", "method": {"name": "r²SCAN, with Bader's analysis of the density", "program": "our DFT code", "known_error": "In our tests on over 100 crystals, our DFT code's and VASP's mean charges of an element differed by 0.01 e in the median, and by about 0.3 e at most, in perchlorates, where our DFT code's match a calculation with all the electrons."}, "notes": ["Sites are numbered by element in the order of the structure's list, and are given only where an element's atoms differ by 0.05 e or more.", "A Bader charge is not an oxidation state: in a salt it's usually smaller, and in an alloy it also counts how the atoms share the space.", "Our own script averages the atoms' charges, and gives any maximum of the density on a bond between two like atoms of a non-metal or metalloid to those atoms.", "Electrons between the atoms, as in an electride, count as an atom's unless the density has a maximum there."], "structure": {"origin_choice": 2, "cell": {"a": 3.775, "c": 9.51}, "sites": [["Zr", "2c", 0.25, 0.25, 0.2779], ["Cu", "2a", 0.75, 0.25, 0], ["As", "2b", 0.75, 0.25, 0.5], ["As", "2c", 0.25, 0.25, 0.8258]], "relaxed_in": "r²SCAN", "starting_structure": "a calculated one from the Alexandria database"}, "values": {"mean_charges_e": {"Zr": 1.66, "Cu": 0.12, "As": -0.89}, "charges_of_unlike_sites_e": {"As1": -0.65, "As2": -1.13}, "mean_basin_volumes_Å3": {"Zr": 14.1, "Cu": 12.6, "As": 20.6}}, "ground_state": {"method": "r²SCAN", "program": "our DFT code", "energy_above_hull_meV_per_atom": 44, "magnetic_order": "none"}, "run_times": {"this_property": ["Our DFT code, r²SCAN single point with Bader charges (8 atoms, 648 k-points): 23 s on 4 vCPUs (AMD EPYC)."]}}